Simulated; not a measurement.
{"formula": "BaLaAgTe2Se", "space_group": "Cmcm", "property": "effective masses", "method": {"name": "r²SCAN+rVV10 without spin–orbit coupling or phonons, as the bare bands' conductivity masses, averaged over each edge's carriers at 300 K", "program": "The DFT code and BoltzTraP2 26.3.1", "known_error": "In our tests against HSE06 with spin–orbit coupling, r²SCAN's mean masses were 8% off for the electrons of 12 semiconductors and 13% off for the holes of nine, which were mostly too light."}, "notes": ["A carrier's mass is the harmonic mean over directions.", "The distance to the next band is the least at one k-point, among the states within 0.1 eV of the edge.", "Spin–orbit coupling on its heavy atoms can change the masses markedly.", "Coordinates of k are in the reciprocal axes of the conventional cell.", "The remaining notes are on the crystal's structure and ground state.", "r²SCAN+rVV10 puts Cu's and Ag's filled d levels too high, so such a compound's gap is typically 0.6 to 1.1 eV too narrow, and can close.", "With spin–orbit coupling a gap in r²SCAN+rVV10 is usually too narrow, so it needn't be nearer the real one than the gap without."], "values": {"electron_mass_mₑ": 0.61, "electron_masses_by_direction_mₑ": {"along a": 0.42, "along b": 0.69, "along c": 0.91}, "electron_density_of_states_mass_mₑ": 0.63, "effective_density_of_conduction_states_at_300_K_per_cm3": 1.2e+19, "conduction_bottom_at": "zone-boundary point k = (0, 1, 0)", "distance_to_the_next_conduction_band_eV": 0.31, "hole_mass_mₑ": 0.78, "hole_masses_by_direction_mₑ": {"along a": 0.59, "along b": 0.68, "along c": 1.4}, "hole_density_of_states_mass_mₑ": 1.1, "effective_density_of_valence_states_at_300_K_per_cm3": 2.8e+19, "valence_top_at": "Γ", "distance_to_the_next_valence_band_eV": 0.0}, "structure": {"cell": {"a": 4.563, "b": 14.907, "c": 11.25}, "sites": [["Ag", "4c", 0, 0.4738, 0.25], ["Ba", "4c", 0, 0.7347, 0.25], ["La", "4a", 0, 0, 0], ["Te", "8f", 0, 0.3538, 0.0596], ["Se", "4c", 0, 0.0745, 0.25]], "relaxed_in": "r²SCAN+rVV10", "starting_structure": "a calculated one from the Open Quantum Materials Database"}, "ground_state": {"method": "r²SCAN+rVV10", "program": "dft", "energy_above_hull_meV_per_atom": 0, "magnetic_order": "none"}, "run_times": {"this_property": ["r²SCAN+rVV10 single point with band energies, 6 runs (12 atoms, 24 k-points): from 9 s (bands at 34 k-points) to 30 s (bands at 320 k-points) on 16 vCPUs (AMD EPYC), summing to 2.1 min.", "BoltzTraP2, band interpolation and Boltzmann transport (12 atoms, 6 bands, 611 irreducible k-points): 16 s on 4 vCPUs (AMD EPYC).", "Together these used 34 vCPU-minutes."]}}